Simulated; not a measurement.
{"formula": "C11H14N2O4", "space_group": "P-1", "property": "band gap", "method": {"name": "HSE06, without phonons or spin–orbit coupling, but for the values that name the coupling", "program": "dft", "known_error": ""}, "notes": ["HSE06's band edges were sought on its k-mesh, at points where the ground state's bands lie at or near their edges, and where its own levels pointed to a narrower gap. So a place that symmetry doesn't fix is usually taken from those bands, and is only rough.", "Coordinates of k are in the reciprocal axes of the conventional cell."], "values": {"band_gap_eV": 2.78, "gap_type": "indirect, but nearly direct", "valence_top_at": "zone-boundary point k = (0.5, 0, 0.5)", "conduction_bottom_at": "zone-boundary point k = (0.5, 0.5, 0.5)", "least_direct_gap_eV": 2.8, "least_direct_gap_at": "near k = (0.53, 0.28, 0.39)", "band_gap_with_spin_orbit_eV": 2.78}, "structure": {"cell": {"a": 5.823, "b": 7.225, "c": 13.192, "alpha": 81.03, "beta": 80.21, "gamma": 87.07}, "sites": [["C", "2i", 0.0356, 0.2349, 0.3798], ["C", "2i", 0.0743, 0.5136, 0.805], ["C", "2i", 0.0843, 0.7035, 0.0345], ["C", "2i", 0.0951, 0.3527, 0.8764], ["C", "2i", 0.2138, 0.7479, 0.6441], ["C", "2i", 0.2449, 0.5681, 0.7187], ["C", "2i", 0.2643, 0.9149, 0.6955], ["C", "2i", 0.2993, 0.2387, 0.8635], ["C", "2i", 0.3792, 0.7506, 0.5406], ["C", "2i", 0.445, 0.4567, 0.7066], ["C", "2i", 0.4733, 0.2957, 0.7775], ["H", "2i", 0.0556, 0.1064, 0.4336], ["H", "2i", 0.0517, 0.8253, 0.9788], ["H", "2i", 0.0823, 0.3999, 0.1816], ["H", "2i", 0.0719, 0.3539, 0.4162], ["H", "2i", 0.1443, 0.9211, 0.7681], ["H", "2i", 0.1661, 0.2279, 0.3104], ["H", "2i", 0.2437, 0.0464, 0.6439], ["H", "2i", 0.3424, 0.8756, 0.4872], ["H", "2i", 0.3552, 0.6287, 0.5043], ["H", "2i", 0.4419, 0.902, 0.7126], ["H", "2i", 0.4654, 0.0202, 0.9082], ["H", "2i", 0.4139, 0.5096, 0.3571], ["H", "2i", 0.4391, 0.4049, 0.0676], ["H", "2i", 0.4381, 0.2458, 0.4507], ["O", "2i", 0.1667, 0.7618, 0.3161], ["O", "2i", 0.3162, 0.085, 0.9317], ["O", "2i", 0.2882, 0.9588, 0.1783], ["O", "2i", 0.4277, 0.686, 0.9323], ["N", "2i", 0.2791, 0.6125, 0.0214], ["N", "2i", 0.3148, 0.8131, 0.2407]], "relaxed_in": "r²SCAN+rVV10", "starting_structure": "a measured one from the Crystallography Open Database"}, "ground_state": {"method": "r²SCAN+rVV10", "program": "dft", "energy_above_hull_meV_per_atom": 328, "band_gap_eV": 1.98, "magnetic_order": "none"}, "notes_on_the_results": {"notes": ["Spin–orbit coupling doesn't change the gap in r²SCAN on this structure, and so is taken not to change HSE06's.", "The remaining notes are on the crystal's structure and ground state.", "Its volume ends 6% smaller than in the measured structure from which it began. The calculation leaves out thermal and zero-point expansion."]}, "run_times": {"this_property": ["HSE06 single point with band energies (62 atoms, 24 k-points, bands at 7 k-points): 37 s on 32 vCPUs (Intel Xeon).", "r²SCAN single point, 2 runs (62 atoms): 15 s (24 k-points) and 34 s (80 k-points) on 16 vCPUs (Intel Xeon).", "r²SCAN single point with band energies, 2 runs (62 atoms, 24 k-points): 44 s (bands at 104 k-points) and 49 s (bands at 77 k-points) on 16 vCPUs (Intel Xeon).", "r²SCAN+SOC single point with band energies (62 atoms, 24 k-points, with a search for the band edges over many further k-points): 57 s on 16 vCPUs (Intel Xeon).", "Together these used 73 vCPU-minutes.", "Of these, the runs added for a study of the band edges with spin–orbit coupling (methods run: r²SCAN, r²SCAN+SOC) used 53 vCPU-minutes.", "A calculation may also rest on runs that weren't added for it."]}}